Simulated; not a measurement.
{"formula": "HfO2", "crystal": "monoclinic HfO2", "space_group": "P2_1/c", "property": "how much a point defect lowers the lattice thermal conductivity", "of": {"defect": "Si on Hf's site", "site": "4e (0.2237, 0.0417, 0.2922)", "charge": -2, "unpaired_electrons": 0, "guest's_distance_from_that_site_in_r²SCAN_Å": 0.49, "masses_amu": {"Si": 28.1, "Hf": 178.5}, "1e20_per_cm3_as_percent_of_the_atoms": 0.11}, "series": ["Defects on Hf's site in monoclinic HfO2, at a charge of −2, as scatterers of heat", "Si on Hf's site in monoclinic HfO2, at each charge, as a scatterer of heat", "Si on Hf's site in different crystals, at a charge of −2, as a scatterer of heat"], "method": {"programs": "VASP 6.6.1 for the forces, phono3py 4.13 for three-phonon scattering and the Boltzmann equation, FourPhonon 1.3 for four-phonon scattering, and our own scripts for the sum over the three lowest branches, isotope scattering (by Tamura's formula), relaxations, force constants and T-matrix", "steps": ["The defect's spin and starting structure were taken from a separate search of ours in VASP, among several structures. By that search's energies in r²SCAN, set against HSE06's band edges, this is its stable charge for Fermi levels from 4.93 to 5.68 eV above the valence-band top, in a gap of 5.68 eV.", "It was relaxed in r²SCAN in supercells of 72 and 144 sites, and from r²SCAN's structure in HSE06 and in PBEsol in 72, each at that method's own lattice constants, in a uniform background charge. Its distances and stretching constants are given for the large supercell in r²SCAN, and for the small one in the other two.", "In each of those, force constants were calculated for the guest and its first neighbours, and for any far-moved or spin-bearing atoms and their neighbours, by moves of ±0.02 Å, with symmetry used for equivalent atoms. In r²SCAN's small supercell that was done for the nearest 14 atoms, out to about the second neighbours, and every method takes the outer ones' part from there. HSE06 and PBEsol take the change from the small supercell to the large one from r²SCAN. Further out, to about 9 Å, the change in the force constants comes from the defect's strain and the pure crystal's third-order constants.", "Each phonon's rate of scattering is the T-matrix's, which holds to all orders for one defect in an endless crystal (after Mingo and others, 2010). It's averaged over the defect's orientations, multiplied by the concentration, and added to the phonon's other rates. A rate that is given for a frequency is a weighted mean over the phonons within about 12% of it, each scaled to it as the fourth power (or within about 20% and as the square, for the pure crystal's). So near a sharp resonance it can be far from the rate at that very frequency. Mass and bonds interfere, so their separate parts don't add up to the whole. A resonance here is a frequency at which one scattering channel's phase shift rises through an odd multiple of π/2, where that channel scatters as strongly as it can. It may be sharp or very broad, and is counted only if the shift goes on by at least 0.1π before it falls back. The shifts are found with the crystal's spectrum smoothed over about 0.2% of its highest frequency, so a resonance that needs a sharper feature of that spectrum, such as a flat band's edge, isn't counted. In 200 tests on coarser grids of frequencies and wavevectors, 96% gave the same result within 3%. In the others the lowest resonance moved by up to 60%, or was found on only one grid.", "The pure crystal was relaxed in each method, at 0 K and with no thermal expansion. HSE06's was relaxed in r²SCAN with the hybrid's change in the forces and stress added, as found in a supercell of 72 atoms.", "Its harmonic force constants come from moving each atom by ±0.02 Å, in r²SCAN in a supercell of 144 atoms. HSE06's and PBEsol's are those, plus the method's own difference from r²SCAN in 72 atoms. Each supercell has one k-point, away from Γ, and a cutoff of 420 eV. The dipoles' long-range part has VASP's Born charges in PBEsol, and the electronic permittivity in r²SCAN from our DFT code. It's multiplied by 1.03 in HSE06 and 0.92 in PBEsol, as fitted to their distant force constants.", "Its third- and fourth-order constants were fitted to the forces in small, randomly shaken supercells, in r²SCAN and in PBEsol. HSE06 has no fit of its own. It takes r²SCAN's, with the third order multiplied by 1.02, the ratio of the two methods' cubic forces in one shaken supercell.", "The conductivity is the lattice's alone, with three-phonon, four-phonon and natural isotope scattering, and is a mean over directions unless one is named. Relaxation times were summed over a mesh of 2,197 wavevectors, except in the three lowest branches, which our own script summed over 6,000 distinct ones that crowd towards Γ. There the three- and four-phonon rates are interpolated, with the three-phonon ones near Γ calculated on meshes two and four times as fine. For longer waves than were calculated, both are taken to fall as the square of the frequency. What the full solution of the Boltzmann equation adds to the relaxation times' result was taken from a mesh of 125 wavevectors, and the tunnelling between branches was added."], "known_error": "This method missed our pass mark against measurements at 300 K. For 11 impurities that give few free carriers, r²SCAN's added thermal resistivity is typically off by a factor of 1.6, either way, where the mark was 1.5. The worst three are off by 2.5 to 3, and the conductivity itself typically by 22%. Of 21 pairs of their samples that differ clearly, 15 are in the right order. A twelfth impurity gave no result. No oxide is in that check. It's much worse for dopants that give free carriers. For five in Si, 3C-SiC and GaN, the measured added resistivity is typically four times r²SCAN's, and can be far more, probably because the carriers' own scattering is left out. So these values aren't those of a crystal with that many free carriers. The change in the force constants is cut off beyond the nearest atoms, in every method alike. Against r²SCAN's own forces for a frozen sound wave, on ten dopants, that put the bonds' part of the scattering off by about 10% in the middle of the acoustic band, and by a typical factor of 1.5 (2.7 at worst) at the lowest frequencies tested, either way. Against published calculations of 12 defects, r²SCAN's added resistivity is within 40% for nine. For three shallow dopants it's about two to four times smaller than theirs, which we haven't explained."}, "results": {"r²SCAN": {"mean_conductivity_at_300_K_without_free_carriers_W_per_m_K": {"pure": 13.1, "1e17 per cm³": 13.1, "1e18 per cm³": 13.0, "1e19 per cm³": 12.8, "1e20 per cm³": 10.7, "1e21 per cm³": 5.62}, "defects_per_cm3_that_lower_it_by": {"a tenth": 4.6e+19, "half": 6.6e+20}, "with_1e20_defects_per_cm3": {"fall_at_300_K_percent": 18, "added_thermal_resistivity_at_300_K_m_K_per_kW": 17, "conductivity_at_300_K_with_part_of_the_scattering_W_per_m_K": {"the change of mass alone": 12.3, "the change of the bonds alone": 10.3}, "other_conductivities_W_per_m_K": {"along a, at 300 K": {"pure": 13.1, "with_defects": 10.7}, "along b, at 300 K": {"pure": 14.9, "with_defects": 12.1}, "across a and b, at 300 K": {"pure": 11.2, "with_defects": 9.2}, "at 200 K": {"pure": 21.7, "with_defects": 15.6}, "at 400 K": {"pure": 9.51, "with_defects": 8.24}, "at 600 K": {"pure": 6.32, "with_defects": 5.79}, "with boundaries that limit free paths to 20 nm, at 300 K": {"pure": 5.41, "with_defects": 4.63}, "with boundaries that limit free paths to 100 nm, at 300 K": {"pure": 8.42, "with_defects": 6.83}, "with boundaries that limit free paths to 1000 nm, at 300 K": {"pure": 11.4, "with_defects": 9.11}}, "below_which_half_of_the_heat_is_carried_by_relaxation_times_at_300_K": {"frequency_THz": {"pure": 2.3}, "free_path_nm": {"pure": 41}}, "mean_scattering_rates_of_phonons_at_300_K_per_ns": {"1.5 THz": {"by_the_defects": 5.6, "by_their_mass_alone": 0.72, "by_their_bonds_alone": 6.4, "in_the_pure_crystal": 40}, "2 THz": {"by_the_defects": 19, "by_their_mass_alone": 2.2, "by_their_bonds_alone": 29, "in_the_pure_crystal": 61}, "3 THz": {"by_the_defects": 53, "by_their_mass_alone": 13, "by_their_bonds_alone": 85, "in_the_pure_crystal": 120}, "4 THz": {"by_the_defects": 77, "by_their_mass_alone": 37, "by_their_bonds_alone": 71, "in_the_pure_crystal": 180}, "6 THz": {"by_the_defects": 93, "by_their_mass_alone": 51, "by_their_bonds_alone": 76, "in_the_pure_crystal": 330}, "8 THz": {"by_the_defects": 120, "by_their_mass_alone": 19, "by_their_bonds_alone": 100, "in_the_pure_crystal": 670}}}, "lowest_resonance": {"frequency_THz": 4.4}, "the_guest's_neighbours": [{"to": "1 O", "distance_Å": 1.76, "stretching_constant_eV_per_Å2": 8.3}, {"to": "1 O", "distance_Å": 1.77, "stretching_constant_eV_per_Å2": 7.6}, {"to": "1 O", "distance_Å": 1.83, "stretching_constant_eV_per_Å2": 4.5}, {"to": "1 O", "distance_Å": 2.73, "stretching_constant_eV_per_Å2": 0.6}, {"to": "1 O", "distance_Å": 2.73, "stretching_constant_eV_per_Å2": 0.4}, {"to": "1 O", "distance_Å": 2.75, "stretching_constant_eV_per_Å2": 0.3}, {"to": "1 O", "distance_Å": 2.79, "stretching_constant_eV_per_Å2": 0.4}], "Hf's_neighbours_in_the_pure_crystal": [{"to": "1 O", "distance_Å": 2.03, "stretching_constant_eV_per_Å2": 7.6}, {"to": "1 O", "distance_Å": 2.04, "stretching_constant_eV_per_Å2": 6.7}, {"to": "2 O", "distance_Å": 2.13, "stretching_constant_eV_per_Å2": 4.0}, {"to": "1 O", "distance_Å": 2.15, "stretching_constant_eV_per_Å2": 3.6}, {"to": "1 O", "distance_Å": 2.22, "stretching_constant_eV_per_Å2": 0.2}, {"to": "1 O", "distance_Å": 2.24, "stretching_constant_eV_per_Å2": 1.1}], "principal_stiffnesses_against_moving_that_atom_alone_eV_per_Å2": {"Si": [13.6, 17.5, 20.2], "Hf in the pure crystal": [23.6, 24.7, 25.1]}}, "HSE06": {"mean_conductivity_at_300_K_without_free_carriers_W_per_m_K": {"pure": 13.0, "1e17 per cm³": 13.0, "1e18 per cm³": 13.0, "1e19 per cm³": 12.7, "1e20 per cm³": 10.7, "1e21 per cm³": 5.71}, "defects_per_cm3_that_lower_it_by": {"a tenth": 4.8e+19, "half": 6.9e+20}, "with_1e20_defects_per_cm3": {"fall_at_300_K_percent": 18, "added_thermal_resistivity_at_300_K_m_K_per_kW": 17, "conductivity_at_300_K_with_part_of_the_scattering_W_per_m_K": {"the change of mass alone": 12.2, "the change of the bonds alone": 10.3}, "other_conductivities_W_per_m_K": {"along a, at 300 K": {"pure": 13.2, "with_defects": 10.8}, "along b, at 300 K": {"pure": 14.6, "with_defects": 11.9}, "across a and b, at 300 K": {"pure": 11.4, "with_defects": 9.37}, "at 200 K": {"pure": 21.7, "with_defects": 15.7}, "at 400 K": {"pure": 9.49, "with_defects": 8.26}, "at 600 K": {"pure": 6.31, "with_defects": 5.81}, "with boundaries that limit free paths to 20 nm, at 300 K": {"pure": 5.4, "with_defects": 4.62}, "with boundaries that limit free paths to 100 nm, at 300 K": {"pure": 8.4, "with_defects": 6.84}, "with boundaries that limit free paths to 1000 nm, at 300 K": {"pure": 11.3, "with_defects": 9.15}}, "below_which_half_of_the_heat_is_carried_by_relaxation_times_at_300_K": {"frequency_THz": {"pure": 2.3}, "free_path_nm": {"pure": 41}}, "mean_scattering_rates_of_phonons_at_300_K_per_ns": {"1.5 THz": {"by_the_defects": 4.9, "by_their_mass_alone": 0.7, "by_their_bonds_alone": 5.7, "in_the_pure_crystal": 40}, "2 THz": {"by_the_defects": 16, "by_their_mass_alone": 2.1, "by_their_bonds_alone": 25, "in_the_pure_crystal": 61}, "3 THz": {"by_the_defects": 55, "by_their_mass_alone": 12, "by_their_bonds_alone": 88, "in_the_pure_crystal": 120}, "4 THz": {"by_the_defects": 80, "by_their_mass_alone": 37, "by_their_bonds_alone": 77, "in_the_pure_crystal": 190}, "6 THz": {"by_the_defects": 94, "by_their_mass_alone": 51, "by_their_bonds_alone": 80, "in_the_pure_crystal": 330}, "8 THz": {"by_the_defects": 120, "by_their_mass_alone": 20, "by_their_bonds_alone": 110, "in_the_pure_crystal": 670}}}, "lowest_resonance": {"frequency_THz": 4.4}, "the_guest's_neighbours": [{"to": "1 O", "distance_Å": 1.75, "stretching_constant_eV_per_Å2": 8.8}, {"to": "1 O", "distance_Å": 1.76, "stretching_constant_eV_per_Å2": 8.2}, {"to": "1 O", "distance_Å": 1.83, "stretching_constant_eV_per_Å2": 4.7}, {"to": "2 O", "distance_Å": 2.73, "stretching_constant_eV_per_Å2": 0.4}, {"to": "1 O", "distance_Å": 2.75, "stretching_constant_eV_per_Å2": 0.1}, {"to": "1 O", "distance_Å": 2.79, "stretching_constant_eV_per_Å2": 0.2}], "Hf's_neighbours_in_the_pure_crystal": [{"to": "1 O", "distance_Å": 2.03, "stretching_constant_eV_per_Å2": 7.2}, {"to": "1 O", "distance_Å": 2.04, "stretching_constant_eV_per_Å2": 6.5}, {"to": "2 O", "distance_Å": 2.12, "stretching_constant_eV_per_Å2": 4.0}, {"to": "1 O", "distance_Å": 2.15, "stretching_constant_eV_per_Å2": 3.6}, {"to": "1 O", "distance_Å": 2.22, "stretching_constant_eV_per_Å2": -0.2}, {"to": "1 O", "distance_Å": 2.23, "stretching_constant_eV_per_Å2": 1.0}], "principal_stiffnesses_against_moving_that_atom_alone_eV_per_Å2": {"Si": [13.6, 17.6, 20.5], "Hf in the pure crystal": [24.0, 25.2, 25.5]}}, "PBEsol": {"mean_conductivity_at_300_K_without_free_carriers_W_per_m_K": {"pure": 13.2, "1e17 per cm³": 13.2, "1e18 per cm³": 13.2, "1e19 per cm³": 12.9, "1e20 per cm³": 10.9, "1e21 per cm³": 5.88}, "defects_per_cm3_that_lower_it_by": {"a tenth": 5e+19, "half": 7.2e+20}, "with_1e20_defects_per_cm3": {"fall_at_300_K_percent": 17, "added_thermal_resistivity_at_300_K_m_K_per_kW": 16, "conductivity_at_300_K_with_part_of_the_scattering_W_per_m_K": {"the change of mass alone": 12.4, "the change of the bonds alone": 10.5}, "other_conductivities_W_per_m_K": {"along a, at 300 K": {"pure": 13.0, "with_defects": 10.8}, "along b, at 300 K": {"pure": 15.4, "with_defects": 12.7}, "across a and b, at 300 K": {"pure": 11.3, "with_defects": 9.34}, "at 200 K": {"pure": 22.2, "with_defects": 16.2}, "at 400 K": {"pure": 9.56, "with_defects": 8.36}, "at 600 K": {"pure": 6.33, "with_defects": 5.84}, "with boundaries that limit free paths to 20 nm, at 300 K": {"pure": 5.37, "with_defects": 4.62}, "with boundaries that limit free paths to 100 nm, at 300 K": {"pure": 8.44, "with_defects": 6.92}, "with boundaries that limit free paths to 1000 nm, at 300 K": {"pure": 11.4, "with_defects": 9.28}}, "below_which_half_of_the_heat_is_carried_by_relaxation_times_at_300_K": {"frequency_THz": {"pure": 2.3}, "free_path_nm": {"pure": 42}}, "mean_scattering_rates_of_phonons_at_300_K_per_ns": {"1.5 THz": {"by_the_defects": 5.0, "by_their_mass_alone": 0.75, "by_their_bonds_alone": 5.7, "in_the_pure_crystal": 40}, "2 THz": {"by_the_defects": 17, "by_their_mass_alone": 2.3, "by_their_bonds_alone": 28, "in_the_pure_crystal": 60}, "3 THz": {"by_the_defects": 48, "by_their_mass_alone": 12, "by_their_bonds_alone": 82, "in_the_pure_crystal": 120}, "4 THz": {"by_the_defects": 73, "by_their_mass_alone": 38, "by_their_bonds_alone": 66, "in_the_pure_crystal": 180}, "6 THz": {"by_the_defects": 91, "by_their_mass_alone": 51, "by_their_bonds_alone": 74, "in_the_pure_crystal": 320}, "8 THz": {"by_the_defects": 110, "by_their_mass_alone": 20, "by_their_bonds_alone": 91, "in_the_pure_crystal": 670}}}, "lowest_resonance": {"frequency_THz": 4.3}, "the_guest's_neighbours": [{"to": "2 O", "distance_Å": 1.78, "stretching_constant_eV_per_Å2": 7.0}, {"to": "1 O", "distance_Å": 1.84, "stretching_constant_eV_per_Å2": 3.7}, {"to": "1 O", "distance_Å": 2.64, "stretching_constant_eV_per_Å2": 0.4}, {"to": "1 O", "distance_Å": 2.67, "stretching_constant_eV_per_Å2": -0.1}, {"to": "1 O", "distance_Å": 2.67, "stretching_constant_eV_per_Å2": 0.2}, {"to": "1 O", "distance_Å": 2.73, "stretching_constant_eV_per_Å2": 0.2}], "Hf's_neighbours_in_the_pure_crystal": [{"to": "1 O", "distance_Å": 2.03, "stretching_constant_eV_per_Å2": 7.2}, {"to": "1 O", "distance_Å": 2.04, "stretching_constant_eV_per_Å2": 6.7}, {"to": "2 O", "distance_Å": 2.13, "stretching_constant_eV_per_Å2": 4.1}, {"to": "1 O", "distance_Å": 2.15, "stretching_constant_eV_per_Å2": 3.5}, {"to": "1 O", "distance_Å": 2.22, "stretching_constant_eV_per_Å2": 0.3}, {"to": "1 O", "distance_Å": 2.22, "stretching_constant_eV_per_Å2": 1.7}], "principal_stiffnesses_against_moving_that_atom_alone_eV_per_Å2": {"Si": [12.5, 15.0, 17.6], "Hf in the pure crystal": [23.0, 24.4, 24.5]}}}, "agreement": "At 300 K, 1e20 of these defects per cm³ lower the mean conductivity by 18% in r²SCAN, 18% in HSE06 and 17% in PBEsol. So the methods agree closely on the added resistivity, whose largest value is 1.08 times the smallest. Beside that of the Hf that it replaces, the guest's mean stiffness is 30% lower in r²SCAN, 31% lower in HSE06 and 37% lower in PBEsol. In every method the change of the bonds alone scatters more than that of mass. The lowest resonance is at 4.4 THz in r²SCAN, 4.4 THz in HSE06 and 4.3 THz in PBEsol.", "structure": {"host": {"cell_in_Å": {"r²SCAN": {"a": 5.09, "b": 5.158, "c": 5.266, "β": 99.473}, "HSE06": {"a": 5.091, "b": 5.147, "c": 5.263, "β": 99.523}, "PBEsol": {"a": 5.075, "b": 5.156, "c": 5.243, "β": 99.625}}, "sites_in_r²SCAN": [["Hf", "4e", 0.2237, 0.0417, 0.2922], ["O", "4e", 0.0523, 0.7422, 0.5209], ["O", "4e", 0.4295, 0.1655, 0.6568]], "starting_structure": "a measured one from the Crystallography Open Database"}, "the_guest's_place_in_r²SCAN_as_fractions_of_the_cell": [0.317, 0.066, 0.311], "nearby_atoms_in_r²SCAN_in_Å_from_the_guest_with_x_along_a_and_y_in_the_plane_of_a_and_b": [["Si", 0.0, 0.0, 0.0], ["O", 0.75, 1.38, -0.79], ["O", 1.42, -1.05, 0.14], ["O", 0.34, 0.58, 1.7], ["O", -1.22, -1.75, -1.7], ["O", -2.24, 1.15, 1.06], ["O", -1.7, -1.82, 1.18], ["O", -1.73, 1.07, -1.91], ["Hf", 2.03, -0.55, 2.09], ["Hf", -0.93, 2.01, 2.49], ["Hf", -0.06, 2.0, -2.69], ["O", 3.1, 1.02, 0.89]]}, "notes": {"on all the methods": ["These values are for this defect alone, spread at random, with no clusters or precipitates. The higher concentrations may be far more than the crystal can dissolve.", "A charged defect comes with free carriers or with other defects that balance its charge, and their own scattering is left out, as is any heat that carriers conduct. For a shallow dopant, the free carriers can scatter more than the dopant does.", "The charge's pull on the ions is included only within the supercell. In 16 tests in r²SCAN, carrying it on to 11 Å by Coulomb's law typically raised the added resistivity by about 10% (from −4 to +21%), so it's probably a little low here, unless other charges screen that pull. The rates at the lowest frequencies typically rose by half, and at most nearly threefold, while some others fell. In 56 more tests it moved the lowest resonance by over 10% in about a tenth, and at most by a factor of two.", "Spin–orbit coupling is left out.", "In r²SCAN, the added resistivity at 1e20 per cm³ changes by 0.77% without the finest mesh of wavevectors, by relaxation times, and by 13% if the second neighbours' own force constants come from the strain alone.", "One of the pure crystal's shear moduli can be found from its long waves in two ways, which elasticity requires to agree. As speeds of sound, they differ by 9% in r²SCAN, probably from errors in the supercell's most distant force constants. ", "The fit of r²SCAN's third-order constants leaves 9.4% of the cubic forces unexplained, against 3 to 6% in most of our crystals, so the pure crystal's scattering is less sure.", "The pure crystal's own force constants and scattering rates were calculated once beforehand, in 731 core-hours, which the runs below leave out.", "VASP prints its BRMIX warning once in a charged cell's first, rough run, since that starts from neutral atoms' density. That one is harmless."]}, "run_times": ["r²SCAN relaxation in VASP (72 atoms): 700 s on 16 vCPUs (AMD EPYC).", "r²SCAN force constants in VASP, 3 runs (72 atoms): 1,805 to 2,886 s each on 16 vCPUs (AMD EPYC, Intel Xeon).", "the change in the force constants, and the supercell's stability, 4 runs: 1 to 3 s each on 4 vCPUs (AMD EPYC).", "r²SCAN relaxation in VASP (144 atoms): 1,070 s on 32 vCPUs (Intel Xeon).", "r²SCAN force constants in VASP, 4 runs (144 atoms): 1,782 to 3,669 s each on 32 vCPUs (AMD EPYC, Intel Xeon).", "the T-matrix, and the Boltzmann equation in phono3py, 3 runs: 156 to 204 s each on 16 vCPUs (AMD EPYC, Intel Xeon).", "the scattering's phase shifts, for any resonances, 3 runs: 60 to 80 s each on 16 vCPUs (AMD EPYC).", "HSE06 relaxation in VASP (72 atoms): 1,275 s on 16 vCPUs (AMD EPYC).", "HSE06 force constants in VASP, 12 runs (72 atoms): 1,672 to 2,920 s each on 16 vCPUs (AMD EPYC, Intel Xeon).", "PBEsol relaxation in VASP (72 atoms): 231 s on 16 vCPUs (Intel Xeon).", "PBEsol force constants in VASP (72 atoms): 1,415 s on 16 vCPUs (Intel Xeon)."]}